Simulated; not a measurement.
{"subject": "Segregation of P in place of W to the (112)[1-10] symmetric tilt boundary of WSi2 (C11b)", "series": ["Guests in place of W at the (112)[1-10] symmetric tilt boundary of WSi2 (C11b), in which the guest changes", "P in place of W at the grain boundaries of WSi2 (C11b), in which the boundary changes"], "method": "Plane-wave PAW r²SCAN, at a cutoff of 330 eV, with no spin–orbit coupling, zero-point energy or entropy. The periodic cell has 168 sites and one guest for every 0.82 nm² of the boundary, 9.1 Å from its images. Its size is fixed, and its second boundary, whose atoms are held, is 14.1 Å away. The learned potential PET-MAD proposed forms at the boundary from 24 starts. r²SCAN relaxed 2 of those forms, mostly the likeliest to be lowest. The perfect crystal, in a cell of 81 sites, was searched likewise. Throughout, the perfect crystal included, the guest replaces one W atom. It may prefer another sort of site, which isn't compared here. A guest beside a vacancy wasn't tried, and a large one may lie lower there. Relaxations ran to 0.015 eV/Å, looser than the program's default, on 5 k-points with a Gaussian smearing of 0.25 eV. Each energy is a single point on 24 k-points, at a smearing of 0.15 eV, with a search for lower electronic states, extrapolated to no smearing. In those the program solves a few k-points and interpolates to the rest, which isn't its default, and the search's trials take a coarser mesh. The other cells' meshes are about as dense. The other methods are such single points on r²SCAN's lowest structures, scaled to their own volume of WSi2: PBEsol (330 eV, lengths × 0.9988) and RPBE (330 eV, lengths × 1.011). Neighbours are an element's atoms up to 1.25 times as far as its nearest. A Bader charge is left out where the program warned that the basins are ill-defined. A segregation energy is a form's energy less that of the guest's lowest form in the perfect crystal, so a negative one means that the boundary binds it. The perfect crystal's lowest form was also relaxed in r²SCAN in a cell of 432 sites. That changes its lowest energy by -0.07 eV in r²SCAN, -0.03 eV in PBEsol and -0.03 eV in RPBE, and the segregation energies count from there. Whether the guest would dissolve or precipitate isn't tested.", "known_errors": "In our tests on 6 cases in conducting compounds, twice the area moved the lowest segregation energy by 0.03 eV on average (3% of the mean size, and at most 0.05 eV), and the change in the work of separation by 0.02 eV on average (2% of the mean size, and at most 0.03 eV). Harder searches on other potentials found a form over 0.05 eV lower, in the bulk or at the boundary, in 1 of 20 random cases, and on the faces in 1 of 20. The wider cells were of NiAl, RuAl and TiN, the searches were in those, ZrN and TaN, and neither had a silicide or an antisite. In MoSi2 and WSi2 a defect's energy can converge slowly with the cell's size. So a weak binding's sign may differ at a lower coverage. ", "lab_check": "Too few measurements could be compared to pass or fail our segregation energies in conducting compounds. Against the only one, a loosely measured free energy in NiAl, r²SCAN bound the guest too strongly, by 438% of the measured size.", "clean_boundary": {"method": "r²SCAN", "crystal": "C11b", "disorientation_deg": 60.27, "energy_J_m2": 1.663, "excess_volume_A": 0.39, "work_of_separation_J_m2": 3.43, "roomiest_hole_radius_A": 2.3, "roomiest_hole_radius_in_the_bulk_A": 1.74, "repeat_in_coincidence_cells": 1, "found_by": "A search of 8,055 trials on interatomic potentials, ranked by the learned PET-MAD, varied the grains' slide, the boundary's number of atoms and its repeat, at the crystal's composition. r²SCAN relaxed the lowest candidates, and this is the lowest of those that ended soundly, or the simplest that ties with it. Another form lies within 3% of its energy."}, "in_the_perfect_crystal": [{"form": "in place of W", "r²SCAN": {"site_without_the_guest": {"neighbours": "10 Si at a mean 2.61 Å and 4 W at a mean 3.21 Å", "Voronoi_volume_A3": 13.4}, "guest_off_that_site_A": 0.71, "guest_to_neighbours_A": {"Si": [2.26, 2.26, 2.3, 2.66, 2.66], "W": [2.71, 3.34, 3.34]}, "guest_Voronoi_volume_A3": 13.7, "largest_move_of_the_host_A": 0.16, "guest_Bader_charge_e": -1.43}}], "at_the_boundary": [{"form": "in place of W, on the plane (the roomiest site)", "such_places_per_nm2": 4.88, "r²SCAN": {"site_without_the_guest": {"neighbours": "10 Si at a mean 2.69 Å and 4 W at a mean 3.38 Å", "Voronoi_volume_A3": 15.7}, "guest_off_that_site_A": 1.39, "guest_to_neighbours_A": {"Si": [2.41, 2.41, 2.44, 2.44], "W": [2.5, 2.5]}, "guest_Voronoi_volume_A3": 15.9, "largest_move_of_the_host_A": 0.16, "segregation_energy_eV": -2.5}}, {"form": "off its site, 0.3 Å from the plane, with one W site (the tightest) left empty 1.9 Å away", "such_places_per_nm2": 9.75, "r²SCAN": {"site_without_the_guest": {"neighbours": "9 Si at a mean 2.59 Å and 4 W at a mean 3.27 Å", "Voronoi_volume_A3": 14.6}, "guest_off_that_site_A": 1.9, "guest_to_neighbours_A": {"Si": [2.36, 2.38, 2.69, 2.74, 2.8, 2.8], "W": [2.42, 2.5, 2.5]}, "guest_Voronoi_volume_A3": 14.2, "largest_move_of_the_host_A": 0.14, "guest_Bader_charge_e": -0.91, "segregation_energy_eV": -1.89}}], "lowest_form": {"segregation_energy_eV": {"r²SCAN": -2.5, "PBEsol": -2.26, "RPBE": -2.13}, "agreement": "The methods agree on the sign. In r²SCAN, PBEsol and RPBE the boundary binds the guest. They span 0.37 eV, or 15% of the largest."}, "cohesion": {"method": "The cell is parted at the weakest cut that was found for the clean boundary (others may be as weak) by 13 Å of vacuum, with a dipole correction, and relaxed. The change in the work of separation is the guest's energy on the faces less that in its lowest form at the boundary (Rice and Wang's measure), so a positive one strengthens it and a negative one embrittles it. This is ideal brittle parting, with no plasticity, and it matters only as far as the guest gathers there. r²SCAN relaxed 4 of the potential's forms on the faces.", "lab_check": "Too few measurements could be compared to pass or fail our changes to cohesion in conducting compounds. r²SCAN had the right sign for 0 of 2 guests that mechanical tests find to strengthen NiAl's boundaries, or for 2 of 2 with the guest left where the cut finds it. No other compound was checked.", "with_the_guest_in_its_lowest_form_on_or_just_under_either_face": {"form": "0.3 Å beyond the outermost plane of a face that ends in Si, with one W site left empty 2.6 Å away", "r²SCAN": {"site_without_the_guest": {"neighbours": "7 Si at a mean 2.55 Å and 2 W at a mean 3.15 Å"}, "guest_off_that_site_A": 2.6, "guest_to_neighbours_A": {"Si": [2.29, 2.41, 2.57], "W": [2.68]}, "largest_move_of_the_host_A": 2.87, "guest_Bader_charge_e": -0.86, "change_in_work_function_eV": 0.03, "segregation_energy_eV": -4.83}, "change_in_work_of_separation_eV_per_guest": {"r²SCAN": -2.33, "PBEsol": -2.27, "RPBE": -2.18}, "at_this_coverage": {"r²SCAN": {"J_m2": -0.46, "percent_of_the_clean_work": -13.3}}, "agreement": "The methods agree on the sign. In r²SCAN, PBEsol and RPBE it lowers the work of separation of the boundary. They span 0.15 eV, or 6% of the largest."}, "with_the_guest_left_where_that_cut_finds_it": {"form": "0.5 Å beyond the outermost plane of a face that ends in Si, with one W site left empty on the other face", "r²SCAN": {"site_without_the_guest": {"neighbours": "7 Si at a mean 2.55 Å and 2 W at a mean 3.15 Å"}, "guest_to_neighbours_A": {"Si": [2.25, 2.65], "W": [2.55, 2.71]}, "largest_move_of_the_host_A": 0.42, "guest_Bader_charge_e": -0.85, "change_in_work_function_eV": 0.08, "segregation_energy_eV": -4.56}, "change_in_work_of_separation_eV_per_guest": {"r²SCAN": -2.06, "PBEsol": -2.11, "RPBE": -1.94}, "at_this_coverage": {"r²SCAN": {"J_m2": -0.4, "percent_of_the_clean_work": -11.7}}, "agreement": "The methods agree on the sign. In r²SCAN, PBEsol and RPBE it lowers the work of this parting, which isn't the easiest. They span 0.17 eV, or 8% of the largest."}}, "structure": {"about": "The lowest form at the boundary, relaxed in r²SCAN, in Å, from the guest outwards. The boundary is normal to z.", "cell": [[9.084, 0.0, 0.0], [4.542, 9.029, 0.0], [0.0, 0.0, 28.266]], "atoms": "P 0.00 0.00 0.00; Si 1.22 1.75 -1.13; Si 1.22 1.75 1.13; Si -1.29 -1.50 1.42; Si -1.29 -1.50 -1.42; W 1.10 -0.50 -2.19; W 1.10 -0.50 2.19; Si -1.23 0.69 2.76; Si -1.23 0.69 -2.76; Si 1.10 -2.84 1.13; Si 1.10 -2.84 -1.13; W 3.39 0.66 0.00; Si -1.20 2.95 1.40; Si -1.20 2.95 -1.40; Si -3.36 1.66 1.10; Si -3.37 1.66 -1.10; Si 3.37 -1.55 1.35; Si 3.37 -1.55 -1.35; W -1.17 -3.79 0.00; Si 1.06 1.75 3.58; Si 1.06 1.75 -3.58; W -3.50 -0.52 2.30; W -3.50 -0.52 -2.30; Si 3.36 0.66 -2.78; Si 3.36 0.66 2.78; W -1.19 -1.63 4.13; W -1.19 -1.63 -4.13; Si -3.48 -2.81 1.12; Si -3.48 -2.81 -1.12; Si 1.07 -2.76 3.57; Si 1.07 -2.76 -3.57; W 1.08 4.01 2.23; W 1.08 4.01 -2.23; Si 3.43 2.97 -1.34; Si 3.43 2.97 1.34; Si -1.19 -3.87 2.78; Si -1.20 -3.87 -2.78; Si 1.06 -0.51 4.80; Si 1.06 -0.51 -4.80; W -1.20 2.90 -4.16; W -1.20 2.90 4.16; Si -3.48 1.76 3.58; Si -3.49 1.76 -3.58; W 3.32 -1.62 -4.11; W 3.32 -1.62 4.11; Si -1.21 0.65 5.43; Si -1.21 0.65 -5.43; Si -3.47 -2.77 3.57; Si -3.47 -2.77 -3.57; Si -3.47 -0.50 4.80; Si -3.47 -0.50 -4.80; W 3.33 2.90 4.12; W 3.33 2.90 -4.12; Si 1.07 4.02 -4.78; Si 1.07 4.02 4.78; Si 3.34 0.64 5.44; Si 3.34 0.64 -5.44; W 1.07 1.76 6.13; W 1.07 1.76 -6.13; Si -1.20 -3.87 5.44; Si -1.20 -3.87 -5.44; W 1.07 -2.76 6.13; W 1.07 -2.76 -6.13; W -5.74 -3.85 0.00; Si -1.20 -1.64 6.74; Si -1.20 -1.64 -6.74; W 5.62 4.01 -2.24; W 5.62 4.01 2.24; W -3.48 1.75 6.13; W -3.48 1.75 -6.13; Si -1.20 2.88 6.74; Si -1.20 2.88 -6.74; Si -5.73 -3.89 2.76; Si -5.73 -3.89 -2.76; Si 1.07 -0.50 7.43; Si 1.07 -0.50 -7.43; W -3.48 -2.76 6.12; W -3.48 -2.76 -6.12; Si 3.34 -1.64 -6.73; Si 3.34 -1.64 6.73; Si 3.34 2.88 6.74; Si 3.34 2.88 -6.74; W -1.20 0.62 8.04; W -1.20 0.62 -8.04; Si -3.47 -0.50 7.43; Si -3.47 -0.50 -7.43; Si 5.61 4.01 -4.79; Si 5.61 4.02 4.79; Si 1.07 4.02 7.43; Si 1.07 4.02 -7.43; W 3.34 0.62 8.04; W 3.34 0.62 -8.04; Si -5.75 -3.87 5.44; Si -5.75 -3.87 -5.44; Si 1.07 1.74 8.72; Si 1.07 1.74 -8.72; W -1.21 -3.89 8.04; W -1.21 -3.89 -8.04; Si 1.07 -2.78 8.72; Si 1.07 -2.78 -8.72; Si -3.48 1.74 8.73; Si -3.48 1.74 -8.73; Si -1.20 -1.64 9.39; Si -1.20 -1.64 -9.39; Si -3.48 -2.78 8.72; Si -3.48 -2.78 -8.72; Si -1.20 2.88 9.39; Si -1.20 2.88 -9.39; Si 3.34 -1.64 9.38; Si 3.34 -1.64 -9.38; W 1.07 -0.52 10.05; W 1.07 -0.52 -10.05; Si 5.61 4.02 7.43; Si 5.61 4.02 -7.43; Si 3.34 2.88 9.38; Si 3.34 2.88 -9.38; W -5.74 -3.89 8.05; W -5.75 -3.89 -8.05; W -3.47 -0.52 10.05; W -3.47 -0.52 -10.05; Si -1.20 0.62 10.58; Si -1.20 0.62 -10.58; W 1.07 4.00 10.05; W 1.07 4.00 -10.05; Si 3.34 0.62 10.58; Si 3.34 0.62 -10.58; Si -1.20 -3.90 10.58; Si -1.20 -3.90 -10.58; Si 1.07 1.73 11.38; Si 1.07 1.73 -11.38; Si 1.07 -2.78 11.38; Si 1.07 -2.79 -11.38; Si -3.47 1.73 11.38; Si -3.47 1.73 -11.38; W -1.20 -1.65 11.93; W -1.20 -1.65 -11.93; W 5.61 4.00 10.05; W 5.61 4.00 -10.05; Si -3.47 -2.78 11.38; Si -3.47 -2.78 -11.38; W -1.20 2.87 11.93; W -1.20 2.87 -11.93; W 3.34 -1.65 11.93; W 3.34 -1.65 -11.93; Si -5.75 -3.90 10.58; Si -5.75 -3.90 -10.58; W 3.34 2.87 11.93; W 3.34 2.87 -11.93; Si 1.07 -0.61 -12.79; Si 1.07 -0.61 12.79; Si -1.20 0.67 -13.01; Si -1.20 0.67 13.01; Si -3.47 -0.61 -12.79; Si -3.47 -0.61 12.79; Si 1.07 3.91 -12.79; Si 1.07 3.91 12.79; Si 3.34 0.67 -13.01; Si 3.34 0.67 13.01; Si -1.20 -3.85 -13.01; Si -1.20 -3.85 13.01; W 1.07 1.69 14.13; W 1.07 -2.82 14.13; Si 5.61 3.91 -12.79; Si 5.61 3.91 12.79; W -3.47 1.69 14.13; Si -5.75 -3.85 -13.01; Si -5.75 -3.85 13.01; W -3.47 -2.82 14.13"}, "run_times": ["relaxations with the learned potential PET-MAD, which propose the guest's sites, 3 runs (81 to 168 atoms): 84 to 159 s each on 16 vCPUs (AMD EPYC, Intel Xeon).", "r²SCAN relaxation, 13 runs (81 to 168 atoms): 54 to 399 s each on 8 vCPUs (AMD EPYC, Intel Xeon).", "r²SCAN single point, with a search for lower electronic states, in the DFT code, 4 runs (81 atoms): 194 to 610 s each on 8 vCPUs (AMD EPYC, Intel Xeon).", "PBEsol stresses of the perfect crystal, for its lattice, in the DFT code (3 atoms): 22 s on 16 vCPUs (AMD EPYC).", "PBEsol single point, with a search for lower electronic states, in the DFT code, 4 runs (81 atoms): 81 to 190 s each on 8 vCPUs (AMD EPYC, Intel Xeon).", "RPBE stresses of the perfect crystal, for its lattice, in the DFT code (3 atoms): 25 s on 16 vCPUs (AMD EPYC).", "RPBE single point, with a search for lower electronic states, in the DFT code, 4 runs (81 atoms): 119 to 165 s each on 8 vCPUs (AMD EPYC).", "r²SCAN single point, with a search for lower electronic states, in the DFT code, 5 runs (168 to 432 atoms): 40 to 67 s each on one H100.", "r²SCAN single point, with a search for lower electronic states, in the DFT code, 2 runs (168 atoms): 347 to 558 s each on 16 vCPUs (AMD EPYC).", "PBEsol single point, with a search for lower electronic states, in the DFT code, 4 runs (168 atoms): 18 to 46 s each on one H200.", "RPBE single point, with a search for lower electronic states, in the DFT code, 3 runs (168 atoms): 18 to 28 s each on one H200.", "r²SCAN relaxation, 5 runs (168 to 432 atoms): 12 to 18 s each on one H100.", "r²SCAN single point, with a search for lower electronic states, in the DFT code (168 atoms): 40 s on one H200.", "PBEsol single point, with a search for lower electronic states, in the DFT code, 3 runs (168 to 432 atoms): 21 to 29 s each on one H100.", "RPBE single point, with a search for lower electronic states, in the DFT code, 4 runs (168 to 432 atoms): 25 to 31 s each on one H100."]}